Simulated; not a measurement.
{"formula": "HfGeSe", "space_group": "P4/nmm", "property": "Seebeck coefficient against doping and temperature", "of": {"carriers": "holes"}, "method": {"name": "Boltzmann equation at a constant relaxation time, on r²SCAN's bands with spin–orbit coupling", "program": "The DFT code and BoltzTraP2 26.3.1", "known_error": "In our tests on six undoped semimetals at 300 K, it had the wrong sign in four, and missed the measured coefficients by 9 to 177 μV/K. In later tests with the DFT code on ScAs and WSi₂, whose bands overlap by over 1 eV, it had the right signs, and missed their small coefficients by up to 7 μV/K. Our only test on a doped crystal whose bands overlap by over 0.1 eV in r²SCAN was Cu₃SbSe₄, which is really a semiconductor, and there it missed measured coefficients by up to 340 μV/K."}, "notes": ["BoltzTraP2 interpolated the bands from 684 k-points that symmetry leaves distinct, and misses further points near the edges by about 6 meV.", "Each mass is that of one parabolic band with as many holes and the same conductivity or Seebeck coefficient. Those are of the holes alone, and count the undoped crystal's own among them.", "The values without an axis are for grains of all orientations side by side.", "While one sign of carrier conducts, the coefficient depends on how the relaxation time changes with energy, and not on its length. The second set of values has scattering in proportion to the density of states, which in doped crystals missed measurements by more, nearly always falling short, and sometimes had the wrong sign. Among undoped semimetals it had the measured sign in CoSi, NbP, NbAs, TaAs and ScAs, but on r²SCAN's bands not in Fe₂VAl.", "Doping only moves the Fermi level in the static crystal's bands, which is crude at 10²¹ per cm³. Phonon drag and polarons are left out, and whether the crystal can be so doped or so heated isn't calculated."], "caution": "Some of these results are doubtful; see the notes after them.", "values": {"net_doping_per_cm3": [1e+18, 1e+19, 1e+20, 1e+21], "seebeck_coefficient_microvolt_per_K": {"300 K": [15, 18, 41, 42], "600 K": [20, 22, 38, 64], "900 K": [24, 25, 33, 65]}, "seebeck_coefficient_with_scattering_by_density_of_states_microvolt_per_K": {"300 K": [8, 9, 16, 30], "600 K": [29, 30, 36, 54], "900 K": [44, 44, 48, 64]}, "seebeck_coefficient_by_axis_microvolt_per_K": {"a": {"300 K": [19, 22, 47, 43], "600 K": [24, 26, 43, 66], "900 K": [28, 29, 38, 67]}, "c": {"300 K": [-23, -22, -16, 16], "600 K": [-38, -37, -32, 11], "900 K": [-45, -44, -41, -5]}}, "conductivity_over_relaxation_time_1e18_per_ohm_m_s": {"300 K": [82, 83, 89, 270], "600 K": [130, 130, 130, 260], "900 K": [170, 170, 180, 260]}, "conductivity_over_relaxation_time_by_axis_1e18_per_ohm_m_s": {"a": {"300 K": [110, 110, 120, 390], "600 K": [180, 180, 180, 370], "900 K": [240, 240, 250, 380]}, "c": {"300 K": [24, 24, 23, 26], "600 K": [27, 27, 26, 26], "900 K": [30, 30, 30, 27]}}, "undoped_seebeck_coefficient_microvolt_per_K": {"300 K": 15, "600 K": 20, "900 K": 24}, "undoped_seebeck_coefficient_with_scattering_by_density_of_states_microvolt_per_K": {"300 K": 8, "600 K": 29, "900 K": 44}, "undoped_seebeck_coefficient_by_axis_microvolt_per_K": {"a": {"300 K": 19, "600 K": 24, "900 K": 28}, "c": {"300 K": -23, "600 K": -38, "900 K": -45}}, "undoped_conductivity_over_relaxation_time_1e18_per_ohm_m_s": {"300 K": 82, "600 K": 130, "900 K": 170}, "undoped_conductivity_over_relaxation_time_by_axis_1e18_per_ohm_m_s": {"a": {"300 K": 110, "600 K": 180, "900 K": 240}, "c": {"300 K": 24, "600 K": 27, "900 K": 30}}, "undoped_carriers_of_each_sign_per_cm3": {"300 K": 1.6e+20, "600 K": 2.7e+20, "900 K": 4.1e+20}, "fermi_level_below_the_valence_band_top_eV": {"300 K": [0.25, 0.25, 0.27, 0.4], "600 K": [0.25, 0.25, 0.27, 0.4], "900 K": [0.26, 0.26, 0.27, 0.39]}, "conductivity_mass_in_electron_masses": {"300 K": [0.11, 0.11, 0.1, 0.11], "600 K": [0.1, 0.1, 0.1, 0.12], "900 K": [0.11, 0.11, 0.11, 0.13]}, "seebeck_mass_in_electron_masses": {"300 K": [1.4, 1.4, 1.6, 1.5], "600 K": [1.4, 1.4, 1.5, 1.3], "900 K": [1.3, 1.3, 1.3, 1.1]}, "highest_power_factor_over_relaxation_time_1e10_W_per_m_K2_s": {"300 K": 68, "600 K": 110, "900 K": 110}, "doping_at_that_power_factor_per_cm3": {"300 K": 5e+20, "600 K": 8e+20, "900 K": 1e+21}, "seebeck_coefficient_at_that_power_factor_microvolt_per_K": {"300 K": 63, "600 K": 71, "900 K": 65}, "overlap_of_these_bands_eV": 0.36}, "structure": {"origin_choice": 2, "cell": {"a": 3.705, "c": 8.227}, "sites": [["Hf", "2c", 0.25, 0.25, 0.2604], ["Ge", "2a", 0.75, 0.25, 0], ["Se", "2c", 0.25, 0.25, 0.621]], "relaxed_in": "r²SCAN", "starting_structure": "a measured one from the Crystallography Open Database"}, "ground_state": {"method": "r²SCAN", "program": "dft", "energy_above_hull_meV_per_atom": 0, "magnetic_order": "none"}, "notes_on_the_results": {"notes": ["The undoped crystal's own electrons and holes change the coefficient by 10 μV/K or more up to 10²⁰ per cm³ at 300 K, up to 10²¹ at 600 K and up to 10²¹ at 900 K, and the second set's often at heavier doping and lower temperature too. Those values hang on the overlap, and on giving electrons and holes the same relaxation time. r²SCAN can close a real gap. HSE06 gives these bands no gap.", "The bands have an overlap of 0.36 eV, against an overlap of 0.43 eV without spin–orbit coupling. A narrow gap or an overlap can change much with the method, and these results with it.", "Within 0.3 eV of their top, the valence bands have maxima at a point near k = (0.4, 0, 0.5) (4 valleys), at a point near k = (0.29, 0.11, 0.02) (8 valleys, 0.24 eV lower) and at a point near k = (0.2, 0.19, 0.17) (8 valleys, 0.27 eV lower). Here k is in the reciprocal axes of the conventional cell. Valleys with a barrier of under 15 meV between them count as one.", "If the real crystal has a gap, even HSE06 may leave it too narrow or closed, since the structure was relaxed without one, which can move the bonds that set it.", "The undoped values hang on the overlap, and the coefficient above all on the assumption that electrons and holes have the same relaxation time.", "The highest power factor is sought among the dopings of 10¹⁷ to 10²¹ per cm³ that give the coefficient the carriers' own sign, and leave the Fermi level within 0.5 eV of the overlap. At 900 K it is still rising at one of those limits. At 300, 600 and 900 K its coefficient is under 100 μV/K in size, so the carriers' own conduction of heat would leave a poor thermoelectric."]}, "run_times": {"this_property": ["r²SCAN+SOC single point with band energies, 4 runs (6 atoms, 486 k-points): from 12 s (bands at 50 k-points) to 29 s (bands at 267 k-points) on 16 vCPUs (AMD EPYC), summing to 89 s.", "BoltzTraP2, band interpolation and Boltzmann transport (6 atoms, 6 bands, 684 irreducible k-points): 24 s on 4 vCPUs (Intel Xeon).", "BoltzTraP2, band interpolation and search for valleys (6 atoms, 6 bands, 684 irreducible k-points): 22 s on 4 vCPUs (Intel Xeon).", "Together these used 27 vCPU-minutes."]}}